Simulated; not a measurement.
{"formula": "Hf", "space_group": "P6_3/mmc", "property": "sound speeds, the Debye temperature, and rough estimates of the thermal conductivity", "method": {"name": "Christoffel's equation for sound, starting from the crystal as relaxed in optB88-vdW", "program": "VASP 6.6.1", "run_in": "optB88-vdW", "by_quantity": ["Debye temperature, longitudinal speed of sound, transverse speed of sound: optB88-vdW, from the elastic constants"], "in_general": "The elastic constants, from strained cells in the ground state's own method, give the speeds and the Debye temperature. Cahill's model gives the conductivity of a glass, and Slack's formula a rough one for the crystal, with no scattering calculated and the anharmonicity guessed from Poisson's ratio. In our test on 51 measured crystals, with r²SCAN's elastic constants, Slack's was typically off by a factor of 2.6, either way. The ground state's own program gives the stresses. Our own scripts fit the elastic constants to them, and apply the published formulas."}, "structure": {"cell": {"a": 3.181, "c": 5.034}, "sites": [["Hf", "2c", "1/3", "2/3", 0.25]], "relaxed_in": "optB88-vdW", "starting_structure": "a measured one from the Crystallography Open Database"}, "values": {"longitudinal_sound_speed_of_a_polycrystal_in_km/s": 3.7, "shear_sound_speed_of_a_polycrystal_in_km/s": 2.0, "Debye_mean_of_the_sound_speeds_in_km/s": 2.23, "highest_sound_speed_in_any_direction_in_km/s": 3.84, "lowest_sound_speed_in_any_direction_in_km/s": 1.92, "acoustic_impedance_of_a_polycrystal_in_MRayl": 49.7, "Debye_temperature_from_the_elastic_constants_in_K": 236, "least_lattice_thermal_conductivity_at_300_K_by_Cahill's_model_in_W/(m_K)": 0.52, "lattice_thermal_conductivity_at_300_K_by_Slack's_formula_in_W/(m_K)": null}, "notes_on_the_results": {"notes": ["Sound, from the elastic constants by VASP's optB88-vdW: in a polycrystal 3.70 km/s lengthwise and 2.00 in shear, from a bulk modulus of 113 GPa, a shear modulus of 53.5 GPa and a density of 13.43 g/cm³. Its acoustic impedance is 49.7 MRayl.", "The three waves' speeds in km/s are 3.70, 2.02 and 1.92 along a; 3.84, 1.92 and 1.92 along c. Over all directions they range from 1.92 to 3.84.", "Debye temperature: 236 K, from a mean speed of 2.23 km/s, which is over the single crystal's directions and weights the slowest waves most.", "Cahill's model gives 0.52 W/(m K) at 300 K for the conductivity that its lattice would have as a glass, which is roughly the least that it could have.", "In optB88-vdW it is a metal, whose electrons carry and scatter heat, so Slack's estimate is left out."]}, "run_times": {"this_calculation": ["The learned potential PET-OMat, finite-difference Hessian to precondition DFT's relaxation, 4 runs (2 atoms): 1 to 9 s each on 4 vCPUs (AMD EPYC), summing to 19 s.", "VASP, optB88-vdW relaxation in a fixed cell for the elastic constants, 4 runs (2 atoms, 10,816 k-points): from 68 s (1 step) to 9.8 min (3 steps) on 16 vCPUs, summing to 21 min.", "Together these used 5.7 vCPU-hours."]}}